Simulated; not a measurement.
{"material": "amorphous Al₀.₆Sc₀.₄O₀.₉₁N₀.₃₉ on monolayer WSe₂", "family": "amorphous insulators on monolayer channels", "design": {"channel": "WSe2", "host": "Al", "guest": "Sc", "share": 0.4, "nitrogen": 0.3}, "what": "one periodic stack of amorphous Al₀.₆Sc₀.₄O₀.₉₁N₀.₃₉ and monolayer WSe₂, with two interfaces", "formula": "Al36Sc24W12H8N24O58Se24", "method": "A stack is periodic, with one perfect trigonal prismatic sheet of 12 formula units between the two faces of a film of the insulator. The film was melted and quenched alone by the learned potential PET-MAD, with every mass set to 25 u, and four hydrogens on each face, which extra anions balance (two H₂O in an oxide). Restraints kept it within 21 Å, the anions apart, and each hydrogen on an anion near its face. That potential, with D3's dispersion, laid the sheet on the film and set the stack's height. Then r²SCAN+rVV10 relaxed its atoms for up to about eight steps at Γ, and r²SCAN at one other k-point lined up the sheet and the film's middle by the potentials at their atoms. The insulator's edges are medians over 6 cells of the glass alone, which PET-MAD quenched and r²SCAN relaxed. They are from PBE0 with 1/ε∞ of exact exchange, in one snapshot of PET-MAD's zero-point and 300 K vibrations. The sheet is cut from the 2H crystal, as r²SCAN+rVV10 relaxes that. Its edges are the free sheet's in HSE06, each moved as spin–orbit coupling moves r²SCAN's. The code is our DFT code, but for the crystal, the spin–orbit shifts and the glass's ε∞, which are VASP's.", "check_against_measurements": {"summary": "This method failed its check, against 20 barriers for holes by photoemission on MoS₂ and WS₂ of one or more layers. A change of insulator was 1.31 eV off (root mean square), where 0.5 was allowed and predicting no change gives 1.28. The values were 1.0 eV off, and the worst, one each of TiO₂ and ZnO, 2.5 eV. Three changes of channel on silica were 0.95 eV off, against 0.57. Six conduction edges by internal photoemission were from 0.4 eV too low to 1.4 eV too high. These figures are from before hydrogen was tethered to the anions in the melt. The channel's gap, which the barrier for electrons subtracts, is unchecked, as are the density, the permittivity and the bonds.", "properties": {}}, "caveats": ["The barriers rest on the dipoles of the film's faces, which the potential and the assumed amount of hydrogen set, and the standard errors leave that out. The potential feels no long-range field, and nothing keeps a film unpolarised. So a stack's barriers are for the film's middle, between faces whose own can differ by 2 eV. An insulator that is grown on a sheet may meet it quite differently, and its screening of the sheet's gap isn't included.", "A stack has a gap if r²SCAN gives it over 0.3 eV at its one k-point. The others are averaged in, and the mean is unsound if they are the majority.", "By our own rule, a cell is partly crystallised if its cations' strongest Bragg peak is over half a perfect crystal's. Glassy ones have 0.15 to 0.4 of it, and some lie between.", "The hybrid's gaps of these glasses can miss those of real films by about 2 eV either way. Silica's is 9.9 eV against a measured 8.9 (Afanas'ev and Stesmans, 2000).", "The quick quench leaves defects in some films, such as molecules of water, or silicon with under four anions."], "this_stack": {"electron_barrier_ev": 1.586, "hole_barrier_ev": 1.495, "r2scan_gap_at_one_k_point_ev": 1.847}, "mean_of_all_stacks": {"electron_barrier_ev": 1.585, "hole_barrier_ev": 1.494, "percent_with_a_gap": 100.0}, "partly_crystallised": false, "strongest_bragg_peak_of_the_cations": 0.217, "closest_pair_across_without_hydrogen": {"atoms": "Se–O", "angstrom": 3.06}, "hydrogens_on_no_anion": 0, "oxygens_with_two_or_more_hydrogens": 0, "quench_ps": 14.7, "structure_from_learned_potential": {"lattice_angstrom": [[11.424, 0.0, 0.0], [-5.712, 9.894, 0.0], [0.0, 0.0, 24.128]], "sites_fractional": [["W", 0.1415, 0.6507, 0.0734], ["Se", 0.8109, 0.32, 0.0026], ["Se", 0.8116, 0.3194, 0.141], ["W", 0.3102, 0.988, 0.0725], ["Se", 0.9779, 0.6524, 0.0034], ["Se", 0.9757, 0.653, 0.1416], ["W", 0.145, 0.1529, 0.0711], ["Se", 0.8105, 0.8183, 0.0018], ["Se", 0.81, 0.8191, 0.1406], ["W", 0.3098, 0.4856, 0.072], ["Se", 0.9767, 0.1514, 0.003], ["Se", 0.9772, 0.1514, 0.1388], ["W", 0.4782, 0.8202, 0.0726], ["Se", 0.1438, 0.4868, 0.0033], ["Se", 0.143, 0.484, 0.1415], ["W", 0.4772, 0.3204, 0.0714], ["Se", 0.1447, 0.9858, 0.0025], ["Se", 0.143, 0.9869, 0.1409], ["W", 0.6441, 0.6531, 0.0713], ["Se", 0.3109, 0.3205, 0.0023], ["Se", 0.3102, 0.3192, 0.1406], ["W", 0.8093, 0.9843, 0.0711], ["Se", 0.4759, 0.6534, 0.0032], ["Se", 0.4775, 0.6527, 0.1404], ["W", 0.645, 0.1532, 0.0717], ["Se", 0.308, 0.8185, 0.0064], ["Se", 0.3106, 0.8204, 0.1415], ["W", 0.8108, 0.4861, 0.072], ["Se", 0.4771, 0.1528, 0.0029], ["Se", 0.4792, 0.1552, 0.14], ["W", 0.977, 0.8195, 0.0717], ["Se", 0.6445, 0.4865, 0.0026], ["Se", 0.6436, 0.4867, 0.1405], ["W", 0.9772, 0.3195, 0.0715], ["Se", 0.6425, 0.9854, 0.0026], ["Se", 0.6453, 0.987, 0.141], ["O", 0.3125, 0.1709, 0.7377], ["Sc", 0.8233, 0.8438, 0.5632], ["Sc", 0.354, 0.1369, 0.439], ["O", 0.2498, 0.793, 0.5497], ["O", 0.9701, 0.1684, 0.2568], ["Sc", 0.1445, 0.2419, 0.5259], ["O", 0.913, 0.4706, 0.6413], ["O", 0.1687, 0.2855, 0.386], ["N", 0.7799, 0.4326, 0.4049], ["Al", 0.252, 0.099, 0.3042], ["O", 0.7975, 0.0081, 0.5707], ["Al", 0.5567, 0.8606, 0.5141], ["O", 0.5179, 0.2884, 0.6156], ["O", 0.4128, 0.0692, 0.8229], ["Al", 0.9947, 0.3174, 0.28], ["O", 0.8843, 0.3538, 0.3171], ["O", 0.7069, 0.4218, 0.7112], ["O", 0.0322, 0.9872, 0.423], ["Sc", 0.8366, 0.5316, 0.7837], ["Al", 0.7539, 0.7262, 0.4454], ["N", 0.4685, 0.8776, 0.7799], ["N", 0.6386, 0.1239, 0.3881], ["N", 0.396, 0.7653, 0.4702], ["Al", 0.628, 0.1408, 0.4637], ["N", 0.2919, 0.0289, 0.366], ["Al", 0.0728, 0.802, 0.7851], ["Al", 0.543, 0.6497, 0.7192], ["Sc", 0.4755, 0.0997, 0.6147], ["Al", 0.1774, 0.8169, 0.6116], ["Al", 0.9162, 0.6449, 0.5371], ["Al", 0.3071, 0.1436, 0.8134], ["O", 0.9318, 0.3055, 0.7058], ["O", 0.166, 0.7443, 0.8332], ["Al", 0.6863, 0.0135, 0.6185], ["O", 0.6757, 0.018, 0.4852], ["Al", 0.5315, 0.0703, 0.7703], ["O", 0.9684, 0.4638, 0.8098], ["Al", 0.4897, 0.4676, 0.8325], ["O", 0.0339, 0.9944, 0.5582], ["O", 0.7583, 0.5116, 0.5703], ["O", 0.8015, 0.2663, 0.4909], ["N", 0.4775, 0.5932, 0.2819], ["O", 0.0041, 0.6442, 0.3388], ["N", 0.0327, 0.266, 0.8748], ["O", 0.4487, 0.0447, 0.4845], ["O", 0.8942, 0.085, 0.3638], ["Sc", 0.0768, 0.5539, 0.6899], ["Al", 0.0494, 0.5163, 0.3441], ["O", 0.4333, 0.5693, 0.7811], ["O", 0.2264, 0.6033, 0.7535], ["Al", 0.3415, 0.7739, 0.7244], ["Sc", 0.4598, 0.5701, 0.4999], ["O", 0.1732, 0.8823, 0.4603], ["O", 0.0706, 0.0059, 0.3071], ["Sc", 0.8528, 0.6136, 0.6583], ["O", 0.1364, 0.9916, 0.8059], ["Al", 0.1412, 0.5785, 0.8203], ["N", 0.2456, 0.7371, 0.6569], ["Al", 0.8256, 0.8914, 0.6888], ["Al", 0.2794, 0.4631, 0.7321], ["O", 0.364, 0.6189, 0.5728], ["Al", 0.8461, 0.139, 0.5185], ["Al", 0.1258, 0.0574, 0.6214], ["N", 0.7467, 0.8934, 0.293], ["N", 0.2506, 0.9991, 0.6315], ["O", 0.2228, 0.138, 0.4906], ["Sc", 0.5016, 0.3308, 0.6978], ["O", 0.2462, 0.531, 0.8577], ["Sc", 0.8638, 0.3769, 0.5709], ["O", 0.7323, 0.983, 0.6823], ["N", 0.1474, 0.4683, 0.2963], ["O", 0.7903, 0.7625, 0.6388], ["Sc", 0.1948, 0.5915, 0.5132], ["O", 0.5492, 0.6119, 0.8758], ["O", 0.5879, 0.2421, 0.3058], ["Al", 0.727, 0.2854, 0.3523], ["Sc", 0.7372, 0.2589, 0.6967], ["Al", 0.0695, 0.9466, 0.4905], ["O", 0.3536, 0.5566, 0.3891], ["O", 0.6514, 0.511, 0.8079], ["N", 0.9831, 0.5344, 0.5178], ["Al", 0.0272, 0.1346, 0.4097], ["O", 0.2497, 0.882, 0.7486], ["Al", 0.5206, 0.3457, 0.3226], ["Al", 0.9144, 0.4347, 0.4533], ["Sc", 0.6893, 0.9736, 0.3704], ["O", 0.8982, 0.0671, 0.7867], ["O", 0.6354, 0.7612, 0.5176], ["Sc", 0.2937, 0.4293, 0.3181], ["N", 0.8904, 0.771, 0.4988], ["Al", 0.9265, 0.0288, 0.2982], ["O", 0.3513, 0.2821, 0.2962], ["N", 0.3407, 0.3045, 0.8457], ["N", 0.9793, 0.6634, 0.7259], ["Sc", 0.3423, 0.4485, 0.6157], ["Al", 0.8302, 0.5805, 0.3566], ["Sc", 0.4527, 0.7022, 0.8475], ["O", 0.3347, 0.0325, 0.2606], ["O", 0.6176, 0.5568, 0.4566], ["Sc", 0.6985, 0.9623, 0.7719], ["O", 0.9099, 0.7209, 0.8224], ["Al", 0.2052, 0.3531, 0.8417], ["N", 0.243, 0.4372, 0.4965], ["O", 0.5228, 0.9011, 0.5872], ["N", 0.0733, 0.486, 0.4175], ["O", 0.9668, 0.2667, 0.5733], ["N", 0.4959, 0.1114, 0.6986], ["O", 0.6728, 0.8664, 0.8515], ["Al", 0.3368, 0.8848, 0.8255], ["Al", 0.3144, 0.8733, 0.4854], ["O", 0.4602, 0.7298, 0.6844], ["O", 0.4743, 0.8615, 0.3498], ["N", 0.0061, 0.0399, 0.678], ["O", 0.6922, 0.1723, 0.6128], ["N", 0.7104, 0.7781, 0.7471], ["O", 0.1893, 0.4463, 0.6648], ["Sc", 0.031, 0.2491, 0.6534], ["O", 0.6668, 0.5124, 0.3182], ["Sc", 0.6716, 0.7023, 0.3291], ["O", 0.978, 0.1609, 0.4753], ["Sc", 0.0749, 0.1046, 0.7579], ["N", 0.7137, 0.1626, 0.7739], ["Al", 0.3889, 0.7445, 0.6197], ["Al", 0.4423, 0.735, 0.3995], ["O", 0.0012, 0.7322, 0.5996], ["Al", 0.197, 0.4316, 0.4236], ["N", 0.4435, 0.4737, 0.6884], ["Al", 0.3054, 0.0259, 0.705], ["Al", 0.6233, 0.4121, 0.4379], ["O", 0.4762, 0.4586, 0.5564], ["O", 0.5814, 0.3036, 0.4961], ["N", 0.1465, 0.3128, 0.7679], ["O", 0.4025, 0.8386, 0.8855], ["O", 0.482, 0.3163, 0.3955], ["N", 0.8394, 0.7376, 0.3776], ["Sc", 0.4563, 0.0304, 0.3325], ["O", 0.6238, 0.7767, 0.4027], ["Sc", 0.9282, 0.2617, 0.7904], ["Sc", 0.0644, 0.8651, 0.3742], ["O", 0.1964, 0.2412, 0.6088], ["Sc", 0.737, 0.7197, 0.8262], ["Al", 0.5863, 0.3959, 0.5573], ["H", 0.3736, 0.072, 0.225], ["H", 0.701, 0.8873, 0.2559], ["H", 0.4446, 0.6596, 0.2728], ["H", 0.4976, 0.5675, 0.2438], ["H", 0.9936, 0.1676, 0.8856], ["H", 0.3538, 0.8183, 0.9203], ["H", 0.0242, 0.314, 0.9086], ["H", 0.6924, 0.9164, 0.8857]]}, "structure_after_r2scan": {"lattice_angstrom": [[11.424, 0.0, 0.0], [-5.712, 9.894, 0.0], [0.0, 0.0, 24.128]], "sites_fractional": [["W", 0.0478, 0.6368, 0.0699], ["Se", 0.7147, 0.3044, 1.0], ["Se", 0.7149, 0.3041, 0.139], ["W", 0.2139, 0.9704, 0.0694], ["Se", 0.8814, 0.6374, 0.0005], ["Se", 0.8813, 0.6372, 0.1391], ["W", 0.0483, 0.1377, 0.0698], ["Se", 0.7148, 0.8036, 0.0005], ["Se", 0.7145, 0.8032, 0.139], ["W", 0.2146, 0.4701, 0.0698], ["Se", 0.88, 0.1358, 0.0007], ["Se", 0.8804, 0.137, 0.1385], ["W", 0.3816, 0.8044, 0.0698], ["Se", 0.0482, 0.4709, 0.0005], ["Se", 0.0475, 0.4696, 0.1391], ["W", 0.3816, 0.3055, 0.0692], ["Se", 0.0477, 0.971, 0.0002], ["Se", 0.0483, 0.9713, 0.1392], ["W", 0.5483, 0.6366, 0.0696], ["Se", 0.2151, 0.3044, 0.0002], ["Se", 0.2149, 0.3041, 0.1392], ["W", 0.7139, 0.9699, 0.07], ["Se", 0.3819, 0.6371, 0.0007], ["Se", 0.3814, 0.6372, 0.1389], ["W", 0.5491, 0.1379, 0.0694], ["Se", 0.2137, 0.8034, 0.0008], ["Se", 0.2145, 0.8041, 0.1391], ["W", 0.7145, 0.4705, 0.0696], ["Se", 0.3815, 0.1377, 0.0001], ["Se", 0.3814, 0.1387, 0.1372], ["W", 0.8819, 0.8043, 0.0698], ["Se", 0.5484, 0.4708, 0.9999], ["Se", 0.548, 0.4703, 0.1389], ["W", 0.8807, 0.3038, 0.0694], ["Se", 0.549, 0.9714, 0.0008], ["Se", 0.5478, 0.9709, 0.1393], ["O", 0.3316, 0.1744, 0.7396], ["Sc", 0.8456, 0.8488, 0.5636], ["Sc", 0.3887, 0.1526, 0.4403], ["O", 0.2754, 0.802, 0.5498], ["O", 0.0063, 0.1727, 0.2534], ["Sc", 0.1698, 0.2446, 0.5262], ["O", 0.9346, 0.4739, 0.6426], ["O", 0.2009, 0.291, 0.3879], ["N", 0.8075, 0.4372, 0.4047], ["Al", 0.2837, 0.105, 0.3054], ["O", 0.8226, 0.0156, 0.5718], ["Al", 0.5791, 0.8656, 0.5157], ["O", 0.5411, 0.2925, 0.6164], ["O", 0.4296, 0.0718, 0.8248], ["Al", 0.0257, 0.3156, 0.2823], ["O", 0.9139, 0.3549, 0.3168], ["O", 0.727, 0.4267, 0.7115], ["O", 0.0554, 0.9901, 0.4232], ["Sc", 0.8526, 0.5339, 0.784], ["Al", 0.7849, 0.7315, 0.4434], ["N", 0.4854, 0.8802, 0.7822], ["N", 0.67, 0.1285, 0.3875], ["N", 0.4216, 0.7712, 0.4703], ["Al", 0.6548, 0.14, 0.4626], ["N", 0.3258, 0.039, 0.3681], ["Al", 0.09, 0.8053, 0.7859], ["Al", 0.5612, 0.6517, 0.7203], ["Sc", 0.4958, 0.1032, 0.6155], ["Al", 0.2002, 0.823, 0.6115], ["Al", 0.9401, 0.6495, 0.5373], ["Al", 0.3242, 0.1464, 0.8154], ["O", 0.946, 0.2997, 0.7053], ["O", 0.18, 0.7453, 0.8335], ["Al", 0.7096, 0.0191, 0.6191], ["O", 0.7025, 0.0194, 0.4849], ["Al", 0.5492, 0.0733, 0.7727], ["O", 0.9839, 0.4646, 0.8089], ["Al", 0.5045, 0.4702, 0.8343], ["O", 0.0584, 0.0004, 0.558], ["O", 0.7821, 0.5144, 0.5701], ["O", 0.8231, 0.2694, 0.4915], ["N", 0.5084, 0.5992, 0.2812], ["O", 0.0341, 0.647, 0.3382], ["N", 0.0461, 0.2645, 0.8758], ["O", 0.4765, 0.0503, 0.4837], ["O", 0.9281, 0.0966, 0.3614], ["Sc", 0.0988, 0.5606, 0.6901], ["Al", 0.079, 0.5189, 0.3441], ["O", 0.4518, 0.5723, 0.7825], ["O", 0.2447, 0.6069, 0.7547], ["Al", 0.3607, 0.7776, 0.7258], ["Sc", 0.488, 0.5771, 0.5012], ["O", 0.195, 0.8822, 0.4594], ["O", 0.1029, 0.0107, 0.3079], ["Sc", 0.873, 0.6169, 0.6584], ["O", 0.1533, 0.9937, 0.8071], ["Al", 0.1559, 0.58, 0.8207], ["N", 0.2671, 0.7432, 0.6577], ["Al", 0.8448, 0.8937, 0.6893], ["Al", 0.2972, 0.4664, 0.7332], ["O", 0.3826, 0.6234, 0.5744], ["Al", 0.8722, 0.145, 0.519], ["Al", 0.1467, 0.0616, 0.6222], ["N", 0.7798, 0.8995, 0.293], ["N", 0.2726, 0.0048, 0.6326], ["O", 0.2488, 0.1409, 0.4906], ["Sc", 0.5209, 0.3338, 0.6988], ["O", 0.2593, 0.5315, 0.8586], ["Sc", 0.8855, 0.3813, 0.5719], ["O", 0.7497, 0.9832, 0.683], ["N", 0.1774, 0.4689, 0.2974], ["O", 0.812, 0.7663, 0.6389], ["Sc", 0.2208, 0.597, 0.5142], ["O", 0.5624, 0.6135, 0.8779], ["O", 0.6173, 0.2458, 0.3061], ["Al", 0.7571, 0.2906, 0.3521], ["Sc", 0.7547, 0.2611, 0.6974], ["Al", 0.0944, 0.9505, 0.4906], ["O", 0.3833, 0.5625, 0.3905], ["O", 0.6656, 0.5123, 0.809], ["N", 0.0083, 0.539, 0.5182], ["Al", 0.0561, 0.1404, 0.4098], ["O", 0.2681, 0.8851, 0.7498], ["Al", 0.552, 0.3518, 0.3211], ["Al", 0.9411, 0.4387, 0.4535], ["Sc", 0.7217, 0.9798, 0.3709], ["O", 0.9155, 0.0685, 0.787], ["O", 0.6546, 0.7651, 0.5223], ["Sc", 0.3257, 0.4348, 0.3197], ["N", 0.9146, 0.7765, 0.4988], ["Al", 0.96, 0.0345, 0.2968], ["O", 0.3821, 0.2872, 0.2952], ["N", 0.3553, 0.3068, 0.8473], ["N", 0.9981, 0.6674, 0.7267], ["Sc", 0.3623, 0.4533, 0.6164], ["Al", 0.8608, 0.5847, 0.3551], ["Sc", 0.4661, 0.7031, 0.8491], ["O", 0.364, 0.0346, 0.2624], ["O", 0.6457, 0.5654, 0.4565], ["Sc", 0.7157, 0.9641, 0.7722], ["O", 0.9259, 0.7232, 0.8223], ["Al", 0.2195, 0.3541, 0.8432], ["N", 0.2701, 0.442, 0.4979], ["O", 0.5451, 0.9071, 0.5883], ["N", 0.0999, 0.4879, 0.4178], ["O", 0.9902, 0.2728, 0.5734], ["N", 0.5161, 0.1153, 0.7001], ["O", 0.6891, 0.8672, 0.8515], ["Al", 0.3513, 0.8867, 0.8266], ["Al", 0.3395, 0.8792, 0.4849], ["O", 0.4785, 0.7318, 0.6862], ["O", 0.507, 0.8671, 0.3504], ["N", 0.0256, 0.0432, 0.6785], ["O", 0.7134, 0.1766, 0.6138], ["N", 0.7295, 0.7796, 0.7475], ["O", 0.2075, 0.4495, 0.666], ["Sc", 0.0509, 0.2519, 0.6538], ["O", 0.6988, 0.5181, 0.316], ["Sc", 0.7026, 0.7077, 0.3284], ["O", 0.003, 0.1653, 0.4752], ["Sc", 0.0937, 0.1079, 0.759], ["N", 0.7314, 0.1649, 0.7753], ["Al", 0.411, 0.7504, 0.6212], ["Al", 0.4729, 0.7411, 0.4004], ["O", 0.024, 0.7358, 0.5998], ["Al", 0.226, 0.4372, 0.4247], ["N", 0.4607, 0.4753, 0.6899], ["Al", 0.3255, 0.0297, 0.7065], ["Al", 0.6514, 0.4206, 0.4378], ["O", 0.502, 0.4675, 0.5591], ["O", 0.598, 0.3112, 0.4959], ["N", 0.1629, 0.3162, 0.7689], ["O", 0.4067, 0.8335, 0.8883], ["O", 0.513, 0.3275, 0.3938], ["N", 0.8699, 0.7414, 0.3765], ["Sc", 0.4867, 0.0356, 0.3333], ["O", 0.6567, 0.7835, 0.4036], ["Sc", 0.9451, 0.2631, 0.7904], ["Sc", 0.0952, 0.8711, 0.3755], ["O", 0.2183, 0.2455, 0.6094], ["Sc", 0.7524, 0.7208, 0.8266], ["Al", 0.6087, 0.401, 0.5582], ["H", 0.4035, 0.0757, 0.2274], ["H", 0.7308, 0.8908, 0.2566], ["H", 0.4757, 0.6646, 0.2703], ["H", 0.5279, 0.5679, 0.2445], ["H", 0.005, 0.1658, 0.8866], ["H", 0.3417, 0.7985, 0.9181], ["H", 0.0345, 0.3132, 0.9086], ["H", 0.7166, 0.9195, 0.8851]]}, "definitions": "The barrier for holes is the channel's valence edge less the insulator's, and that for electrons is the insulator's conduction edge less the channel's. By our own rule, the glass's valence edge passes over one filled level for every 20 anions, which in oxides usually puts it 0.2 to 0.7 eV under the highest, and with nitrogen can put it further. Its conduction edge passes over up to as many empty levels that are spread over fewer than ten atoms.", "run_times": ["r²SCAN and HSE06 on the channel in our DFT code, 2 runs (3 to 12 atoms): 24 to 45 s each on 16 vCPUs (AMD EPYC, Intel Xeon).", "melt, quench and vibrations of the glass with PET-MAD, 6 runs (120 atoms): 2,406 to 2,623 s each on 4 vCPUs (AMD EPYC).", "r²SCAN relaxation of the glass in our DFT code, 6 runs (120 atoms): 150 to 354 s each on 16 vCPUs (AMD EPYC).", "levels of the glass in our DFT code, once with HSE06 and twice with dielectric-dependent PBE0, 6 runs (120 atoms): 215 to 368 s each on 16 vCPUs (AMD EPYC, Intel Xeon).", "melt and quench of the film with PET-MAD, 16 runs (150 atoms): 1,250 to 2,654 s each on 4 vCPUs (AMD EPYC, Intel Xeon).", "relaxation of the sheet on the film with PET-MAD and D3, 16 runs (186 atoms): 527 to 788 s each on 4 vCPUs (AMD EPYC).", "r²SCAN+rVV10 relaxation of the stack in our DFT code, 16 runs (186 atoms): 102 to 157 s each on 16 vCPUs (AMD EPYC)."]}